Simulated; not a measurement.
{"material": "amorphous Si₆₁Al₂₇B₁₂ oxide", "nominal_atomic_percent": {"Al": 9.63, "B": 4.28, "O": 64.35, "Si": 21.75}, "how_its_cells_were_made": "The learned potential PET-MAD-S 1.6 cooled 6 melts of about 101 atoms (starting temperature 4400 to 4500 K) at 120 K/ps, with its pressure corrected to DFT's, to 45% of their starting temperature, and then to 300 K in a few ps. VASP, in r²SCAN+rVV10 without spin, then relaxed each glass's atoms and volume at 0 K. Springs kept the hot anions from pairing. So fast a quench leaves more disorder than a real glass has, and the composition may really crystallise or unmix.", "cell": "Number 4 of 6. One cell's values scatter about the glass's.", "atoms_in_the_cell": {"Al": 10, "B": 4, "O": 65, "Si": 22}, "structure": {"method": "A learned potential's quench, last relaxed in r²SCAN+rVV10 by our DFT code.", "cubic_cell_side_angstrom": 11.072, "positions_angstrom": {"Al": [[10.68, 7.84, 10.0], [6.05, 0.13, 2.03], [7.73, 3.0, 1.71], [10.29, 9.52, 3.0], [9.03, 0.71, 6.83], [5.96, 4.72, 5.36], [10.93, 9.75, 7.49], [10.25, 4.97, 0.57], [8.77, 8.59, 8.4], [7.69, 9.44, 0.02]], "B": [[1.6, 5.37, 2.34], [7.28, 5.17, 1.43], [2.18, 5.58, 10.23], [10.44, 0.09, 0.68]], "O": [[0.15, 5.44, 2.17], [9.01, 5.37, 3.63], [6.01, 5.64, 6.81], [0.92, 10.51, 8.58], [3.12, 2.33, 6.93], [5.69, 6.42, 9.28], [0.63, 10.94, 0.24], [0.34, 3.39, 0.53], [0.84, 1.76, 9.63], [9.82, 1.29, 0.23], [5.08, 1.49, 10.37], [10.73, 0.3, 6.19], [0.48, 10.47, 3.73], [9.06, 8.76, 10.19], [3.93, 10.98, 7.47], [7.22, 9.86, 1.76], [0.16, 5.86, 4.75], [8.86, 9.82, 3.98], [2.41, 4.23, 10.33], [6.37, 8.37, 10.9], [2.24, 4.23, 1.99], [5.84, 5.72, 3.98], [3.8, 8.1, 10.38], [3.66, 8.55, 6.72], [10.52, 8.16, 8.23], [4.62, 7.51, 2.54], [6.85, 8.11, 3.73], [7.4, 2.59, 10.0], [4.47, 0.1, 1.41], [8.57, 4.58, 1.01], [7.76, 4.69, 8.53], [2.31, 0.44, 5.34], [1.8, 6.18, 9.07], [2.83, 2.06, 0.72], [1.74, 3.79, 5.21], [1.07, 9.37, 6.09], [6.38, 10.79, 3.77], [2.92, 0.04, 10.21], [9.77, 3.53, 9.81], [9.82, 10.28, 1.47], [10.46, 6.27, 10.64], [9.12, 10.16, 7.63], [6.42, 4.16, 1.64], [7.63, 0.79, 5.81], [3.05, 4.87, 7.24], [4.46, 3.83, 5.25], [7.06, 6.47, 1.72], [8.67, 2.77, 3.11], [8.87, 2.14, 7.84], [2.22, 6.31, 3.04], [6.9, 1.49, 1.22], [7.46, 3.84, 5.22], [5.93, 9.87, 6.19], [1.11, 8.53, 10.5], [10.35, 7.76, 3.04], [1.71, 6.98, 6.53], [4.9, 1.06, 5.37], [7.28, 10.95, 10.3], [7.76, 7.3, 7.96], [2.74, 8.39, 4.33], [2.27, 6.33, 0.29], [5.42, 9.02, 8.6], [2.47, 8.54, 1.66], [10.12, 3.53, 5.19], [0.39, 4.86, 7.16]], "Si": [[3.15, 3.73, 6.09], [0.31, 4.46, 5.58], [10.37, 6.23, 3.45], [2.34, 8.28, 5.89], [6.81, 6.01, 8.12], [3.84, 0.9, 0.16], [0.86, 10.84, 5.22], [10.7, 2.38, 10.46], [2.06, 3.43, 0.62], [1.73, 5.72, 7.54], [1.35, 0.19, 9.88], [6.06, 6.89, 2.99], [2.42, 7.98, 0.12], [3.06, 7.69, 2.9], [3.55, 0.94, 6.29], [6.24, 0.18, 5.4], [8.4, 3.26, 8.88], [5.32, 7.92, 9.82], [6.67, 1.31, 10.6], [7.46, 9.51, 3.36], [4.75, 9.59, 7.28], [8.75, 3.86, 4.32]]}}, "density": {"method": "The volume that VASP's r²SCAN+rVV10 gave after the learned potential's quench.", "known_error": "It was 4% from the measured density (root mean square) in 45 oxide glasses and dense films.", "g_per_cm3": 2.41}, "thermal_conductivity": {"method": "Calculated by the harmonic theory of Allen and Feldman, in r²SCAN+rVV10 without spin, by our plane-wave PAW DFT code. That relaxed the cell's atoms again at its volume, to 0.003 eV/Å, and found its force constants by perturbation theory, at 500 eV and Γ. They were interpolated to 4×4×4 wavevectors, with the long-ranged forces of the Born charges. A mode's diffusivity sums its couplings to the others by the heat flux, and we gave that sum's delta function a Gaussian's standard deviation of 1.5 meV, which is four spacings of the lower half of the modes. The modes have Bose–Einstein statistics, and the structure is frozen at every temperature. Anharmonicity, the long free paths of sound waves, any electrons' heat and a film's interfaces are left out.", "known_error": "It usually reads low, and it failed its check on films. For about 55 bulk oxide glasses at room temperature, it gave a median 0.8 of the measured value, and 0.65 to 1.1 for eight in ten. About a quarter of those were measured as diffusivities, which we multiplied by our own heat capacities. For 19 oxide and nitride films the median was 0.8 too, but that range was 0.5 to 1.6, and it predicted the changes between one laboratory's films no better than assuming none. In–Zn and In–Ga–Zn oxides read 0.45 to 0.75, and no oxide of Hf or Zr could be checked. Other temperatures are nearly unchecked, and the cold values can be much lower still, as Si₃N₄'s was at 100 K.", "at_300_k_w_per_m_k": 1.0, "along_x_y_and_z_at_300_k_w_per_m_k": [1.18, 0.966, 0.857], "by_temperature_w_per_m_k": {"100 K": 0.5, "150 K": 0.693, "200 K": 0.829, "250 K": 0.928, "300 K": 1.0, "400 K": 1.1, "500 K": 1.16, "600 K": 1.21}}, "dielectric_response": {"method": "Perturbation theory in r²SCAN+rVV10 by our DFT code, on a shifted 2×2×2 mesh, with the ions' part from the harmonic modes at Γ. One soft mode can dominate that part in a cell.", "known_error": "These weren't themselves checked against measurements. In 356 oxide cells both constants were a median 2% above those of a method in VASP, whose static constant erred by about 25% against measured oxides. That one was 1.6 to 1.8 times too high for five of nine films with much La or Zr, and only 0.4 to 0.6 of the four highest measured constants, those of Nb₂O₅, SrTa₂O₆, LaLuO₃ and a bismuth borate.", "electronic_dielectric_constant": 2.31, "static_dielectric_constant": 4.75, "mean_born_charges_e": {"Al": 2.69, "B": 2.14, "O": -1.63, "Si": 3.2}}, "run_times": ["r²SCAN+rVV10 relaxation, perturbation theory with a field and Allen–Feldman sums in our DFT code (101 atoms): 394 s on 16 vCPUs (AMD EPYC)."]}